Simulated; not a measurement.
{"formula": "Cs2KLiSe2", "space_group": "Ibam", "property": "relaxed structure and formation energy", "method": {"name": "r²SCAN+rVV10", "program": "dft"}, "notes": ["A learned potential took the relaxation's first steps, and DFT finished it. No distortion of lower symmetry was looked for, except any that an order of spins or orbitals brings, so the crystal may be unstable against one.", "The hull is built from a list of measured and predicted phases of these elements, in the same method. Most of those were relaxed by a learned potential and then loosely by DFT, which in a few left the potential's cell as it was.", "The formation energy is relative to bcc Cs, bcc K, bcc Li and trigonal Se.", "Our list of phases has no other structure of this formula, so none was compared.", "The gap in r²SCAN+rVV10 is typically 20 to 30% too narrow, by our tests."], "values": {"formation_energy_eV_per_atom": -1.328, "energy_above_hull_meV_per_atom": 45, "cohesive_energy_eV_per_atom": 2.91, "band_gap_eV": 2.71, "gap_is_direct": false, "least_direct_gap_eV": 2.83, "density_g_per_cm3": 3.87, "volume_Å3_per_atom": 33.63, "magnetic_order": "none", "dimensions_of_bonding": 3, "is_polar": false, "nearest_neighbours_Å": {"Li–Se": 2.76, "K–Se": 3.16, "Cs–Se": 3.51}, "neighbours": {"Cs": "6 Se (4 at 3.51 to 3.71 and 2 at 4.22 to 4.25 Å), 2 Li at 3.69 Å, 2 K at 3.75 Å and 2 Cs at 4.24 Å [CsSe₆ octahedron, uneven bonds, angles 66 to 116°]", "K": "4 Se at 3.16 Å [KSe₄ tetrahedron, angles 93 to 123°]", "Li": "4 Se at 2.76 Å [LiSe₄ tetrahedron, angles 101 to 114°]", "Se": "2 Li at 2.76 Å (79° apart), 2 K at 3.16 Å and 6 Cs (4 at 3.51 to 3.71 and 2 at 4.22 to 4.25 Å)"}, "shortest_distances_of_other_pairs_Å": {"K–K": 3.5, "Li–Li": 3.5, "K–Li": 3.68}, "lowest_mixture_of_other_formulas": [{"formula": "CsKSe", "space_group": "Pnma", "share_of_atoms": 0.5, "formation_energy_eV_per_atom": -1.339, "structure_is_from": "OQMD"}, {"formula": "CsLiSe", "space_group": "P4/nmm", "share_of_atoms": 0.5, "formation_energy_eV_per_atom": -1.406, "structure_is_by_analogy": true}], "energy_above_that_mixture_meV_per_atom": 45}, "structure": {"cell": {"a": 7.369, "b": 15.651, "c": 6.997}, "sites": [["Cs", "8j", 0.2416, 0.3265, 0], ["K", "4a", 0, 0, 0.25], ["Li", "4b", 0.5, 0, 0.25], ["Se", "8j", 0.2058, 0.5957, 0]], "relaxed_in": "r²SCAN+rVV10", "before_relaxation": {"source": "a calculated one from the Alexandria database", "space_group": "Ibam", "cell": {"a": 7.697, "b": 15.795, "c": 7.1}, "sites": [["Cs", "8j", 0.2202, 0.3272, 0], ["K", "4a", 0, 0, 0.25], ["Li", "4b", 0.5, 0, 0.25], ["Se", "8j", 0.2057, 0.5934, 0]]}}, "notes_on_the_results": {"notes": ["Through its 4 Se, Li shares edges with 2 Li. That count leaves out Cs and K.", "No moments survive from a start with parallel spins.", "The band gap is indirect, from a point near k = (0.33, 1, 0) to Γ. The least direct gap lies at Γ. Here k is in the reciprocal axes of the conventional cell."], "on_the_method": {"known_error": "On compounds with a large volume per atom in our tests, it missed measured formation enthalpies by 0.06 eV per atom and volumes by 1.7% on average. Its competing phases and elements may have used any of our builds. Put on one zero, their energies agreed within 0.13 meV per atom in nine of ten, but about one magnetic run in fifty ended in another state."}}, "run_times": {"relaxation_and_ground_state": ["The learned potential PET-MAD, first guess at the structure, which DFT may not use (12 atoms): 9 s on 4 vCPUs (AMD EPYC).", "r²SCAN+rVV10 single point, 2 runs (12 atoms): 14 s (96 k-points) and 29 s (32 k-points, spin-polarised) on 4 vCPUs (Intel Xeon).", "r²SCAN+rVV10 relaxation (12 atoms, 32 k-points, 6 steps): 5 s on 16 vCPUs (AMD EPYC).", "r²SCAN+rVV10 single point with band energies (12 atoms, 32 k-points, bands at 30 k-points): 10 s on 16 vCPUs (Intel Xeon).", "r²SCAN+rVV10 single point with band energies (12 atoms, 32 k-points, bands at 11 k-points): 16 s on 4 vCPUs (Intel Xeon).", "Together these used 8.5 vCPU-minutes."]}}